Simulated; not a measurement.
{"formula": "Cs2CeYSe4", "space_group": "P-3m1", "property": "a calculation that gave no result", "of": {"calculation": "an absorption spectrum", "settings": {"gap": "HSE06", "wavelength": 589, "thickness": 500}}, "method": {"name": "an absorption spectrum, for the crystal as relaxed in r²SCAN+rVV10", "program": "dft"}, "notes": ["The remaining notes are on the crystal's structure and ground state.", "r²SCAN leaves the 4f electron of trivalent Ce at the Fermi level, which can make an insulator a metal. A partly filled 4f shell has several states in r²SCAN, and a calculation can end in one that is up to 0.1 eV per atom above the lowest.", "Beside the open 4f shell of trivalent Ce, Eu or Yb, the gap in r²SCAN+rVV10 usually opens at the 4f levels, and was 4 to 8 times too narrow in our tests on five oxides.", "r²SCAN+rVV10 can choose the wrong magnetic order, or give one to a crystal that really has none."], "caution": "The crystal's structure or ground state is in some doubt; see the notes after the results.", "structure": {"cell": {"a": 4.305, "c": 16.622}, "sites": [["Cs", "2d", "1/3", "2/3", 0.2538], ["Ce", "1a", 0, 0, 0], ["Y", "1b", 0, 0, 0.5], ["Se", "2d", "1/3", "2/3", 0.5913], ["Se", "2d", "1/3", "2/3", 0.9013]], "relaxed_in": "r²SCAN+rVV10", "starting_structure": "a calculated one from the Open Quantum Materials Database"}, "ground_state": {"method": "r²SCAN+rVV10", "program": "dft", "energy_above_hull_meV_per_atom": 5, "magnetic_order": "ferromagnetic", "kind_of_order_is_decided_in_this_method": false}, "notes_on_the_results": {"notes": ["It stopped with an error.", "The remaining notes are on the crystal's structure and ground state.", "The magnetic order is undecided, since the states that were compared may fill their orbitals differently."]}, "run_times": {"this_calculation": ["r²SCAN+rVV10 single point with independent-particle optics (8 atoms, 225 k-points, 1 k-point for the optics, 31 empty bands, spin-polarised): 1.9 min on 16 vCPUs (Intel Xeon).", "r²SCAN+rVV10 single point with independent-particle optics, stopped by an error (8 atoms, 225 k-points, 64 empty bands, spin-polarised): 89 s on 16 vCPUs (Intel Xeon).", "Together these used 54 vCPU-minutes."]}}